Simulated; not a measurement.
{"film": "Ru", "face": "Ru(10-11)", "precursor": "Ru(PhEt)(chd)", "co_reactants": ["O3"], "abbreviations": {"PhEt": "ethylbenzene, C8H10", "chd": "1,3-cyclohexadiene, C6H8", "C6H6": "benzene, C6H6"}, "about": "A calculated cycle of thermal atomic layer deposition (ALD), in growth on one face of the film itself, so it says nothing of nucleation on another material. Its values are calculated, and use a measurement only where they say so. The precursor and the process may never have been tried, and volatility wasn't calculated. * marks an adsorbed species, (g) a gas and (s) a solid. Formulas show which atoms are joined, and no multiple bonds.", "caveat": "In rev-vdW-DF2's tests of this slab with Cl, CO and an adatom, a finer k-mesh than the energies' moved an energy of adsorption by up to 0.02 eV (1.0%), a wider cell (where the site was the same) by 0.008 eV (0.4%), and more held layers by 0.09 eV (4.8%), where the percentages are of those energies' mean size.", "series": ["Thermal ALD on Ru(10-11) with O3, in which the metal's precursor changes", "Thermal ALD on Ru(10-11) from Ru(PhEt)(chd), in which the co-reactant changes", "Thermal ALD from Ru(PhEt)(chd) and O3, in which the film or its face changes"], "conditions": "Ru(PhEt)(chd) at 10 Pa for 2 s, then O3 at 100 Pa for 10 s, each followed by 5 s in vacuum.", "method": {"slab": "The slab was cut from the crystal at rev-vdW-DF2's lattice (a = 2.711, c = 4.276 Å), and is 6.5 Å thick, with its lowest 50% of atoms held. In rev-vdW-DF2 its surface energy is 10% above that of the lowest face that was tried, (0001).", "dft": "Plane-wave PAW DFT in our DFT code. Each adsorbed fragment and each step was calculated alone on a slab about 11 to 14 Å wide. Learned potentials proposed poses and paths, and rev-vdW-DF2 gave the structures and the adsorbates' harmonic vibrations. r²SCAN+rVV10, optB88-vdW and RPBE are single points on those. optB88-vdW is close kin to rev-vdW-DF2, so their agreement shows little. RPBE has no dispersion, and can leave a molecule unbound on those structures, which acts as a false barrier to its landing, so its kinetics means little for bulky precursors.", "network": "The steps were listed by rule: the loss of each ligand, the scissions of small fragments, chosen transfers of H and of ligands, and the ways to volatile products. A step outside that list may be faster. A metal complex or silane that any of our cycles doses is taken only in the pose in which it lands, even where a step makes it on the face. Some have a form that is lower by 0.2 to about 2 eV, so such a step can be far too slow. A larger ligand breaks down only by the one or two routes that a rough search with the learned potential PET-MAD found easiest, and takes H in one order. That choice matters: for one Ru precursor, adding other cycles' carbon fragments cut the growth 7 to 600 times, and the precursor's own deposition thousands of times.", "rates": "Harmonic transition-state theory, on the adsorbates' own modes less a saddle's lowest, with those under 50 cm⁻¹ raised to that, and ideal gases with their full entropy. There's no tunnelling, and equivalent paths count once. Diffusion and a molecule's landing in its adsorbed state are assumed to have no barrier. An atom joins or leaves a solid, with no barrier, as a bare adatom. On a flat face a lone one usually lies well above the solid, so the last ligand may leave more easily at a real step or island. A metal atom can also do so with one of the face's O, as at a kink, and in a further run with one halogen. Either can give etching, which may or may not be real. Where DFT's layers of a compound film's own elements, or of Al or Zn, gather into islands, atoms also pass straight between those and the solids, which can speed etching as well as growth, though a step's values are a lone adatom's. Other atoms first have to leave theirs.", "simulation": "Our own mean-field rate equations, with 15 sites a nm² and nothing fitted to measurements, ran from the clean face for up to 100 cycles. Residues can go on building up for thousands, so even a growth that isn't marked as still changing may later fall, or stop. By-products never return, one with a metal, Si or B but no C or H leaves no faster than its vapour pressure in that functional allows (where it isn't also a reactant, and the calculated solids and 100 Pa of O2 can make it up; RPBE's is often many powers of ten above the others', and can give false etching), and the face keeps its structure. In a cycle, residues stay on top and block the face, and a solid that their chemical potentials favour is only noted. The precursor was also run by itself, on the steps that all its cycles on this face share, and once more with its metal's carbides, nitrides, oxides and phosphides free to grow and one atomic layer of the film within reach. Any carbon of its own can also become graphite, with no barrier, in a third such run, and in no other. In those three its own O, and its N except on a nitride, are crowded as its other fragments are. No other solid has a surface of its own, so the model can miss the growth of an oxide that ends a real window. The cycles ended sooner only where they repeated exactly, or were very slow to integrate. Any others are marked as still changing if their deposit varied by over 5% plus 0.005 atoms a nm² in the last 30, unless they swing. A swing's mean can depend on the time steps. Bare foreign adatoms that are under 1e-20 a site name no solid, unless the face also holds islands of them, or bare carbon chains.", "crowding": "A fragment's binding weakens as in DFT's layers of it, or of one with the same two or more atoms other than H, and steeply beyond the densest, which a small cell can make too sharp for a large ligand. Any other, and NH3, is raised by the layer's spreading pressure times its van der Waals footprint, and if it's volatile by at most its binding. Any attraction in DFT's layers is left out, unless single atoms gather into islands. A gas with a calculated vapour pressure counts as volatile above 1e-4 Pa, a sharp switch that can itself start or stop the growth. Only this cycle's own layers lend their curves, so another cycle on this face may crowd the same fragment differently. A molecule that may lie on top of the layer takes almost no room, so one that evaporates slowly can pile up past a layer. A metal complex's saddle is raised as its reactants are, and any other by the mean of its two sides. There are no hydrogen bonds between unlike species, so NH3 and H2O are hindered too much. In 5678 of our rev-vdW-DF2 calculations of a fragment or a saddle in a layer of another, made after this rule was chosen, the mean rise was 0.52 eV, and 0.80 eV by this rule, whose mean error was 0.50 eV (77% of the rises' mean size). 40% of those layers were of O, CO, Cl or F, and 75% on pure metals. A full layer can jam, since a step's products need their whole size in it, which can give a false lack of growth. Growth can be very sensitive to those sizes: making one residue 7% smaller cut one cycle's a hundredfold, and giving fragments that differ only in H their own sizes, in place of one, moved some onsets by over 200 K, in several functionals alike. The model also assumes that H crowds only H, that bare metal atoms crowd only each other, that a co-reactant's own O, N, halogen, Si, B, Al or Zn species crowd only each other (but for O beside a halide or oxide precursor), and that all the rest crowd each other. In DFT's layers those groups do crowd each other. The assumption stands in for a real layer's defects and for reactions on top of it, so the groups' amounts can add up to more than a real face holds. One further run has a single group. Where a layer was calculated in two cells, and its lone fragment binds more strongly in the wider one than in the narrower, that gain is left out, as is any smaller repulsion. Here an adsorbed metal atom with two or more O and nothing else is crowded as those O are, since by its footprint it would take the place of a layer of O. DFT's few cells of such oxides among O crowd them less than that, so their escape may be underestimated."}, "checks_against_measurements": ["This model missed our pass mark against published processes (70% of each outcome right, and temperatures within 50 K, better than guessing their median and 75% in order). So did an earlier version, whose cases guided its changes. It ran at its own doses, on flat faces, and is fitted to no case, but wasn't built blind to any. Growth counted, self-limited or not, at any temperature that the paper tried, unless one foreign solid stayed favoured. The figures are rev-vdW-DF2's. Its new cases are too few for a pass. Of 6 processes that grew the metal, it grew it in 3, but all of those are just old cases with one more dose. In 6 that grew an oxide or a nitride, it grew no metal, but nothing else either. For 7 precursors, its temperatures of decomposition were a mean 219 K from the published ones (42% of the absolute temperature; +162 K with its sign), or 120 K (23%; +40 K) if their carbon can become graphite, against 85 K for guessing their median. Many of the published ones are only upper bounds, and one is disputed. On the old cases, which are no test of the changes, it grew the metal in 19 of the 24 that did (RPBE in 4, and rev-vdW-DF2 in 2 if every adsorbate crowds every other), and wrongly in 3 of the 11 that didn't. It was off by 78 K (16%; +58 K) in 18 lowest reported temperatures of growth, against 47 K for guessing, and by 267 K (50%; +255 K) in 8 of decomposition, or 126 K (24%; +37 K) with graphite, against 86 K. Temperatures outside 50 to 650 °C count as those ends, and without graphite 9 of the 15 precursors didn't decompose below 650 °C. Most of the processes that grew the metal burn the ligands of Ru, Rh or Ir, and none confirms the model's growth from a chloride, or of a silicide or an aluminide.", "The model also missed our pass mark on published processes for Co, Cu, Ni, Pt, W and four nitrides, with no silicide or aluminide among them. They were listed beforehand, but the model was then changed after runs on closely related cycles, and a few weren't calculated. In rev-vdW-DF2 it grew the metal in 13 of 15 that did (7 if every adsorbate crowds every other, and 4 in RPBE), though two of those were only a Cu precursor's own decomposition. The count stayed at 13 until more of nitrogen's steps were added, which made it 14, but that came after these results had been seen, so the gain is no test. It grew the metal in just 2 of 12 more that had been set aside as poorer tests. It grew a conducting nitride in 2 of 10 that did, and only from 450 °C. Of 28 that gave an oxide, another nitride or nothing, it wrongly grew the conductor in 11 (4 with that crowding), and nothing in 14. With O₂ or O₃ as the only co-reactant, all 12 processes of Co, Cu, Ni and W really gave oxides, but it gave the metal in 7. It was off by a mean 122 K (23% of the absolute temperature; +89 K with its sign) in 11 lowest reported temperatures of growth, most of all on the nitrides, against 79 K for guessing their median. In 11 temperatures of decomposition, many only bounds and none on Cu or Ni, it was off by 264 K (51%; +264 K), or 135 K (26%; +84 K) with graphite, against 66 K. Those figures count as 650 °C the 2 that didn't grow below that, and the 7 that didn't decompose (1 with graphite).", "Against the tabulated enthalpies of 26 whole reactions of 12 precursors (halides, carbonyls and RuO₄), for each molecule of precursor, the mean absolute error was 1.57 eV (47% of the mean size) in rev-vdW-DF2, 1.59 (47%) in r²SCAN+rVV10, 1.94 (57%) in optB88-vdW and 1.76 (52%) in RPBE. Every one was too far uphill in every method, so the methods' spread doesn't show this error. VASP repeated three of them in all but RPBE, and was a further 0.05 to 0.36 eV uphill (2% to 13% of the error). In rev-vdW-DF2, 93 differences between them of over 0.3 eV (5.1 on average) were 15% off, and 95% had the right sign. So rev-vdW-DF2 missed our pass mark (0.5 eV and 15%). For 3 that burn two precursors' ligands, the mean absolute error was 5.53 eV (8.9% of the mean size) in rev-vdW-DF2, 4.46 (7.1%) in r²SCAN+rVV10, 5.67 (9.1%) in optB88-vdW and 4.88 (7.8%) in RPBE. So rev-vdW-DF2 missed our pass mark (the same).", "Against 15 barriers of small molecules on Ru, Rh, Ir and NiAl, derived from measurements (three are those of functionals that match molecular beams, one of them RPBE), the mean absolute error was 0.41 eV (46% of the mean size) in rev-vdW-DF2, 0.50 (55%) in r²SCAN+rVV10, 0.35 (39%) in optB88-vdW and 0.16 (18%) in RPBE. On average rev-vdW-DF2 put the 7 from the gas 0.56 eV (77%) too low, the 5 splittings on the surface 0.29 eV (31%) too low and the 3 recombinations 0.28 eV (22%) too high. In rev-vdW-DF2, 29 differences between them of over 0.2 eV (0.87 on average) were 58% off, and 86% had the right sign. So rev-vdW-DF2 missed our pass mark (0.2 eV and 25%, with differences under 50% off and 85% right in sign). RPBE met it. Trends between faces are barely tested. No measured case had a halogen, a precursor or a large ligand, or was on Mo or a silicide.", "Against 9 binding energies of H, O and small molecules on Ru, Rh and Ir, derived from measurements, the mean absolute error was 0.33 eV (29% of the mean size) in rev-vdW-DF2, 0.49 (43%) in r²SCAN+rVV10, 0.33 (29%) in optB88-vdW and 0.29 (25%) in RPBE. In rev-vdW-DF2, all of them were too strong. RPBE's error is mostly that of NH₃ and two alkanes, which it binds too weakly or not at all. In rev-vdW-DF2, 7 differences between them of over 0.2 eV (0.61 on average) were 25% off, and 100% had the right sign. So rev-vdW-DF2 missed our pass mark (0.2 eV and 25%, with differences under 50% off and 85% right in sign). Trends between faces are barely tested. No measured case had a halogen, a precursor or a large ligand, or was on Mo or a compound."], "this_network": {"fragments": 133, "steps": {"with a saddle": 215, "with no saddle on their lowest proposed path": 4, "with an estimated top": 6}, "layers": 12}, "how_steps_are_given": "All are for the bare face, and count from reactants that lie apart, so crowding changes them. A rate is the constant times each reactant's coverage, and a landing's is for one site at its dose's pressure. The lists of fastest steps rank only scissions, chosen transfers and desorption, and not additions or most other reverse steps, which may be faster.", "cycle": {"simulation": "rev-vdW-DF2's at 300 °C", "outcome": "self-limited growth", "its last cycle's balance for each Ru atom, to two figures, without traces but with side reactions, which an endless supply of gas can make huge": "Ru(PhEt)(chd)(g) + 5.4e+06 O3(g) → Ru(s) + 0.33 PhEt(g) + 0.61 C6H6(g) + 7.3 CO2(g) + 0.1 CO(g) + 3.2 H2(g) + 8.1e+06 O2(g) + 2.2 H2O(g)", "route": "One closed route along that cycle's net flows, for one unit of Ru. Others run beside it, so its net reaction needn't be the balance.", "net": {"reaction": "Ru(PhEt)(chd)(g) + 35/6 O3(g) → Ru(s) + C6H6(g) + 8 CO2(g) + 9/2 H2(g) + 3/2 H2O(g)", "electronic energy, and free energy at 200, 300 and 400 °C with each gas at 1 bar, in eV": {"rev-vdW-DF2": [-42.72, -48.46, -49.52, -50.59], "r²SCAN+rVV10": [-44.8, -50.54, -51.61, -52.68], "optB88-vdW": [-43.25, -48.98, -50.05, -51.12], "RPBE": [-43.67, -49.4, -50.47, -51.54]}, "by_other_methods": {"about": "Enthalpy at 298 K, partly from measurement. The gases and the solid's free atoms are in each method, in Gaussians, with rev-vdW-DF2's vibrations. The atoms condense by their elements' measured enthalpies of sublimation (CRC Handbook, 2000), and a compound forms from its elements in rev-vdW-DF2. It has no spin–orbit coupling, whose lowering of a heavy atom would put deposition further downhill. No rate or simulation uses it. Against the tabulated enthalpies of 12 reductions of gaseous halides and oxides by H₂, the mean absolute error was 0.46 eV (20% of the mean size) in ωB97M-V, 0.55 (23%) in ωB97M(2) and 0.35 (15%) in CCSD(T). So ωB97M-V missed our pass mark (0.5 eV and 15%). On the 26 reactions by which the slabs' methods were checked, the mean absolute error was 0.72 eV (21% of the mean size) in ωB97M-V, 0.85 (25%) in ωB97M(2) and 0.32 (9.4%) in CCSD(T). On the 3 that burn ligands, the mean absolute error was 1.68 eV (2.7% of the mean size) in ωB97M-V, 1.68 (2.7%) in ωB97M(2) and 0.32 (2.1%) in CCSD(T) (on the 1 that gave a value). No scored case had Rh or Ir.", "enthalpy_at_25_°C_eV": {"CCSD(T)": -46.3, "ωB97M-V": -48.1, "ωB97M(2)": -47.21}}}, "doses": [{"dose": "Ru(PhEt)(chd)", "sum": "Ru(PhEt)(chd)(g) → Ru(s) + C6H6(g) + CCHC(C)CHCCHC* + 9/2 H2(g)", "steps": [{"step": "Ru(PhEt)(chd)(g) → Ru(PhEt)(chd)*", "rev-vdW-DF2": [-2.16, 0.0, 3.7, 3.6, 3.6], "r²SCAN+rVV10": [-2.58, 0.0, 3.7, 3.6, 3.6], "optB88-vdW": [-2.11, 0.0, 3.7, 3.6, 3.6], "RPBE": [-0.05, 0.0, -1.2, -1.2, -1.2]}, {"step": "Ru(PhEt)(chd)* → Ru(cyclo[CH2CHCHCHCHCH])(PhEt)* + H*", "note": "Its top is the highest of several saddles.", "rev-vdW-DF2": [-3.46, 0.0, 13.0, 13.1, 13.1], "r²SCAN+rVV10": [-3.8, 0.0, 13.0, 13.1, 13.1], "optB88-vdW": [-3.26, 0.0, 13.0, 13.1, 13.1], "RPBE": [-2.16, 0.42, 10.9, 11.3, 11.5], "bonds_at_the_saddle": "C–H 1.53 Å", "log10_prefactor": 13.1}, {"step": "Ru(cyclo[CH2CHCHCHCHCH])(PhEt)* → Ru(PhEt)* + cyclo[CH2CHCHCHCHCH]*", "rev-vdW-DF2": [-0.15, 0.26, 10.6, 11.0, 11.3], "r²SCAN+rVV10": [-0.13, 0.25, 10.6, 11.0, 11.3], "optB88-vdW": [-0.28, 0.29, 10.2, 10.7, 11.1], "RPBE": [-0.69, 0.37, 9.4, 10.0, 10.5], "bonds_at_the_saddle": "Ru–C 2.39 Å", "log10_prefactor": 13.3}, {"step": "cyclo[CH2CHCHCHCHCH]* → C6H6* + H*", "rev-vdW-DF2": [-0.8, 0.26, 10.2, 10.6, 10.9], "r²SCAN+rVV10": [-0.92, 0.22, 10.6, 10.9, 11.1], "optB88-vdW": [-0.66, 0.37, 9.1, 9.7, 10.1], "RPBE": [-0.6, 0.42, 8.5, 9.2, 9.6], "bonds_at_the_saddle": "C–H 1.16 Å", "log10_prefactor": 12.9}, {"step": "C6H6* → C6H6(g)", "rev-vdW-DF2": [2.67, 2.67, -11.5, -6.5, -3.0], "r²SCAN+rVV10": [3.08, 3.08, -15.8, -10.0, -6.0], "optB88-vdW": [2.39, 2.39, -8.5, -4.0, -0.9], "RPBE": [0.83, 0.83, 8.2, 9.7, 10.8], "log10_prefactor": 17.0}, {"step": "2 H* → H2*, with no saddle by assumption", "times": "9/2", "note": "Many starts of H2* fell apart as they relaxed on the learned potential PET-MAD, so the simulation lets it split and rejoin with no saddle, beside any path that has one. DFT didn't test that.", "reaction_energy_eV": {"rev-vdW-DF2": 0.81, "r²SCAN+rVV10": 0.92, "optB88-vdW": 0.74, "RPBE": 0.74}}, {"step": "H2* → H2(g)", "times": "9/2", "rev-vdW-DF2": [0.53, 0.53, 9.0, 9.9, 10.5], "r²SCAN+rVV10": [0.68, 0.68, 7.4, 8.6, 9.4], "optB88-vdW": [0.47, 0.47, 9.6, 10.4, 10.9], "RPBE": [0.32, 0.32, 11.3, 11.8, 12.1], "log10_prefactor": 14.6}, {"step": "RuO(PhEt)* → RuO* + PhEt*", "rev-vdW-DF2": [-0.31, 0.26, 9.8, 10.3, 10.7], "r²SCAN+rVV10": [-0.33, 0.31, 9.2, 9.9, 10.3], "optB88-vdW": [-0.34, 0.14, 11.1, 11.4, 11.6], "RPBE": [-0.37, 0.1, 11.5, 11.7, 11.9], "bonds_at_the_saddle": "Ru–C 2.70 Å", "log10_prefactor": 12.6}, {"step": "PhEt* → cyclo[C(CHCH3)CHCHCHCHCH]* + H*", "rev-vdW-DF2": [-0.63, 0.11, 12.7, 12.8, 12.8], "r²SCAN+rVV10": [-0.69, 0.09, 12.9, 13.0, 13.0], "optB88-vdW": [-0.63, 0.17, 12.0, 12.2, 12.4], "RPBE": [-0.51, 0.22, 11.6, 11.8, 12.0], "bonds_at_the_saddle": "C–H 1.44 Å", "log10_prefactor": 13.7}, {"step": "cyclo[C(CHCH3)CHCHCHCHCH]* → cyclo[C(CHCH2)CHCHCHCHCH]* + H*", "rev-vdW-DF2": [-0.55, 0.36, 10.5, 10.9, 11.2], "r²SCAN+rVV10": [-0.67, 0.34, 10.7, 11.0, 11.3], "optB88-vdW": [-0.42, 0.51, 8.9, 9.6, 10.1], "RPBE": [-0.34, 0.54, 8.6, 9.4, 9.9], "bonds_at_the_saddle": "C–H 1.44 Å", "log10_prefactor": 14.1}, {"step": "cyclo[C(CHCH2)CHCHCHCHCH]* → cyclo[C(CHCH)CHCHCHCHCH]* + H*", "rev-vdW-DF2": [-0.22, 0.42, 9.8, 10.4, 10.8], "r²SCAN+rVV10": [-0.27, 0.43, 9.7, 10.3, 10.7], "optB88-vdW": [-0.16, 0.46, 9.3, 10.0, 10.5], "RPBE": [-0.16, 0.47, 9.3, 10.0, 10.4], "bonds_at_the_saddle": "C–H 1.63 Å", "log10_prefactor": 14.1}, {"step": "cyclo[C(CHCH)CHCHCHCHCH]* → cyclo[C(CHC)CHCHCHCHCH]* + H*", "rev-vdW-DF2": [-0.43, 0.38, 10.2, 10.7, 11.1], "r²SCAN+rVV10": [-0.52, 0.37, 10.3, 10.8, 11.2], "optB88-vdW": [-0.27, 0.48, 9.1, 9.8, 10.3], "RPBE": [-0.34, 0.47, 9.2, 9.9, 10.4], "bonds_at_the_saddle": "C–H 1.57 Å", "log10_prefactor": 14.0}, {"step": "cyclo[C(CHC)CHCHCHCHCH]* → cyclo[C(CHC)CHCCHCHCH]* + H*", "rev-vdW-DF2": [0.23, 0.83, 6.1, 7.4, 8.2], "r²SCAN+rVV10": [0.18, 0.85, 5.9, 7.2, 8.1], "optB88-vdW": [0.36, 0.96, 4.8, 6.3, 7.3], "RPBE": [0.39, 1.01, 4.3, 5.8, 6.9], "bonds_at_the_saddle": "C–H 1.64 Å", "log10_prefactor": 14.7}, {"step": "cyclo[C(CHC)CHCCHCHCH]* → cyclo[C(CHC)CCCHCHCH]* + H*", "rev-vdW-DF2": [-0.19, 0.62, 7.6, 8.6, 9.3], "r²SCAN+rVV10": [-0.26, 0.63, 7.5, 8.5, 9.3], "optB88-vdW": [-0.15, 0.65, 7.3, 8.4, 9.1], "RPBE": [-0.17, 0.65, 7.3, 8.4, 9.1], "bonds_at_the_saddle": "C–H 1.53 Å", "log10_prefactor": 14.1}, {"step": "cyclo[C(CHC)CCCHCHCH]* → CCHCHCHC(C)CHC*", "rev-vdW-DF2": [-0.38, 1.23, 0.9, 3.1, 4.7], "r²SCAN+rVV10": [-0.47, 1.34, -0.3, 2.2, 3.9], "optB88-vdW": [-0.25, 1.09, 2.3, 4.3, 5.7], "RPBE": [-0.36, 0.73, 6.2, 7.5, 8.5], "bonds_at_the_saddle": "C–C 2.37 Å", "log10_prefactor": 13.9}, {"step": "CCHCHCHC(C)CHC* → CCHC(C)CHCCHC* + H*", "rev-vdW-DF2": [-0.43, 0.83, 5.9, 7.2, 8.1], "r²SCAN+rVV10": [-0.49, 0.88, 5.4, 6.8, 7.8], "optB88-vdW": [-0.35, 0.95, 4.6, 6.1, 7.2], "RPBE": [-0.38, 0.92, 4.9, 6.4, 7.5], "bonds_at_the_saddle": "C–H 1.53 Å", "log10_prefactor": 14.5}, {"step": "RuO* → Ru(s) + O*, as at a kink, with no saddle by assumption", "reaction_energy_eV": {"rev-vdW-DF2": -1.1, "r²SCAN+rVV10": -1.09, "optB88-vdW": -1.05, "RPBE": -0.99}}, {"step": "Ru(PhEt)* + O* → RuO(PhEt)*", "rev-vdW-DF2": [0.18, 0.56, 7.6, 8.5, 9.1], "r²SCAN+rVV10": [0.09, 0.56, 7.6, 8.5, 9.1], "optB88-vdW": [0.42, 0.63, 6.8, 7.9, 8.6], "RPBE": [1.0, 1.0, 3.0, 4.7, 5.9], "bonds_at_the_saddle": "Ru–O 2.40 Å", "log10_prefactor": 13.4}]}, {"dose": "O3", "sum": "CCHC(C)CHCCHC* + 35/6 O3(g) → 8 CO2(g) + 3/2 H2O(g)", "steps": [{"step": "CCHC(C)CHCCHC* → CCHC(C)CHC* + CHC*", "rev-vdW-DF2": [-0.15, 0.94, 4.0, 5.7, 6.9], "r²SCAN+rVV10": [-0.25, 0.93, 4.1, 5.7, 6.9], "optB88-vdW": [-0.07, 1.0, 3.3, 5.1, 6.4], "RPBE": [-0.14, 1.03, 3.0, 4.9, 6.2], "bonds_at_the_saddle": "C–C 1.93 Å", "log10_prefactor": 13.9}, {"step": "O3(g) → 3 O*", "times": "35/6", "note": "No minimum was found for O3*, whose pieces stand for it.", "rev-vdW-DF2": [-10.74, 0.0, 5.1, 5.0, 5.0], "r²SCAN+rVV10": [-11.52, 0.0, 5.1, 5.0, 5.0], "optB88-vdW": [-10.78, 0.0, 5.1, 5.0, 5.0], "RPBE": [-9.54, 0.0, 5.1, 5.0, 5.0]}, {"step": "CCHC(C)CHC* + O* → CCHC(C)CH(C)O*", "rev-vdW-DF2": [1.68, 1.92, -7.4, -3.8, -1.3], "r²SCAN+rVV10": [1.8, 2.1, -9.3, -5.4, -2.7], "optB88-vdW": [1.68, 1.91, -7.2, -3.7, -1.2], "RPBE": [1.71, 1.96, -7.8, -4.2, -1.6], "bonds_at_the_saddle": "C–O 1.86 Å", "log10_prefactor": 13.1}, {"step": "CCHC(C)CH(C)O* → CCHC(C)CHO* + C*", "rev-vdW-DF2": [-1.04, 0.5, 8.4, 9.3, 9.9], "r²SCAN+rVV10": [-1.2, 0.5, 8.4, 9.3, 9.9], "optB88-vdW": [-1.08, 0.47, 8.7, 9.5, 10.1], "RPBE": [-1.21, 0.44, 9.0, 9.8, 10.4], "bonds_at_the_saddle": "C–C 2.01 Å", "log10_prefactor": 13.7}, {"step": "CCHC(C)CHO* → CCHC(C)CO* + H*", "rev-vdW-DF2": [0.07, 0.78, 6.7, 7.9, 8.7], "r²SCAN+rVV10": [0.04, 0.79, 6.6, 7.8, 8.6], "optB88-vdW": [0.19, 0.91, 5.3, 6.8, 7.7], "RPBE": [0.06, 0.93, 5.1, 6.5, 7.6], "bonds_at_the_saddle": "C–H 1.60 Å", "log10_prefactor": 14.7}, {"step": "CCHC(C)CO* → CCHCC* + CO*", "rev-vdW-DF2": [-0.64, 0.56, 8.1, 9.1, 9.8], "r²SCAN+rVV10": [-0.75, 0.56, 8.0, 9.0, 9.7], "optB88-vdW": [-0.61, 0.51, 8.6, 9.5, 10.1], "RPBE": [-0.61, 0.52, 8.5, 9.4, 10.1], "bonds_at_the_saddle": "C–C 2.12 Å", "log10_prefactor": 14.0}, {"step": "CCHCC* + O* → CCHC(C)O*", "rev-vdW-DF2": [0.5, 1.64, -4.3, -1.3, 0.9], "r²SCAN+rVV10": [0.61, 1.81, -6.1, -2.7, -0.4], "optB88-vdW": [0.47, 1.64, -4.3, -1.2, 0.9], "RPBE": [0.21, 1.72, -5.1, -1.9, 0.3], "bonds_at_the_saddle": "C–O 2.01 Å", "log10_prefactor": 13.2}, {"step": "CCHC(C)O* → CCO* + CHC*", "rev-vdW-DF2": [-0.35, 0.76, 6.0, 7.4, 8.3], "r²SCAN+rVV10": [-0.42, 0.8, 5.6, 7.0, 8.0], "optB88-vdW": [-0.35, 0.75, 6.0, 7.4, 8.3], "RPBE": [-0.38, 0.81, 5.4, 6.9, 7.9], "bonds_at_the_saddle": "C–C 2.05 Å", "log10_prefactor": 14.0}, {"step": "CCO* → CO* + C*", "rev-vdW-DF2": [-0.98, 0.49, 8.1, 8.9, 9.5], "r²SCAN+rVV10": [-1.14, 0.44, 8.6, 9.3, 9.8], "optB88-vdW": [-0.84, 0.61, 6.8, 7.8, 8.6], "RPBE": [-0.78, 0.59, 7.0, 8.0, 8.7], "bonds_at_the_saddle": "C–C 1.67 Å", "log10_prefactor": 13.2}, {"step": "CHC* + O* → CHCO*", "times": "2", "rev-vdW-DF2": [0.94, 1.72, -5.5, -2.3, -0.1], "r²SCAN+rVV10": [0.98, 1.86, -7.0, -3.6, -1.1], "optB88-vdW": [0.91, 1.64, -4.6, -1.6, 0.6], "RPBE": [0.93, 1.72, -5.6, -2.4, -0.1], "bonds_at_the_saddle": "C–O 1.89 Å", "log10_prefactor": 12.8}, {"step": "CHCO* → CO* + CH*", "times": "2", "rev-vdW-DF2": [-1.21, 0.44, 8.9, 9.8, 10.3], "r²SCAN+rVV10": [-1.23, 0.53, 8.0, 9.0, 9.6], "optB88-vdW": [-1.2, 0.41, 9.2, 10.0, 10.5], "RPBE": [-1.37, 0.18, 11.7, 12.1, 12.3], "bonds_at_the_saddle": "C–C 1.73 Å", "log10_prefactor": 13.6}, {"step": "CH* + O* → HCO*", "times": "2", "rev-vdW-DF2": [1.33, 1.9, -7.3, -3.7, -1.2], "r²SCAN+rVV10": [1.44, 2.04, -8.8, -5.0, -2.3], "optB88-vdW": [1.26, 1.81, -6.4, -3.0, -0.6], "RPBE": [1.3, 1.89, -7.3, -3.7, -1.2], "bonds_at_the_saddle": "C–O 1.90 Å", "log10_prefactor": 12.9}, {"step": "HCO* → CO* + H*", "times": "2", "rev-vdW-DF2": [-0.67, 0.53, 9.0, 9.8, 10.4], "r²SCAN+rVV10": [-0.71, 0.48, 9.5, 10.3, 10.8], "optB88-vdW": [-0.6, 0.59, 8.3, 9.2, 9.9], "RPBE": [-0.81, 0.52, 9.1, 9.9, 10.5], "bonds_at_the_saddle": "C–H 1.49 Å", "log10_prefactor": 14.5}, {"step": "C* + O* → CO*", "times": "2", "rev-vdW-DF2": [0.78, 2.29, -10.9, -6.7, -3.7], "r²SCAN+rVV10": [0.95, 2.45, -12.6, -8.1, -4.9], "optB88-vdW": [0.69, 2.28, -10.8, -6.6, -3.6], "RPBE": [0.52, 2.25, -10.5, -6.4, -3.4], "bonds_at_the_saddle": "C–O 1.76 Å", "log10_prefactor": 13.4}, {"step": "CO* + O* → CO2*", "times": "8", "rev-vdW-DF2": [1.28, 1.52, -3.3, -0.5, 1.5], "r²SCAN+rVV10": [1.24, 1.58, -4.0, -1.0, 1.0], "optB88-vdW": [1.27, 1.46, -2.7, 0.1, 2.0], "RPBE": [1.4, 1.51, -3.2, -0.4, 1.6], "bonds_at_the_saddle": "C–O 1.68 Å", "log10_prefactor": 12.9}, {"step": "CO2* → CO2(g)", "times": "8", "rev-vdW-DF2": [0.86, 0.86, 7.4, 9.0, 10.1], "r²SCAN+rVV10": [1.14, 1.14, 4.4, 6.5, 8.0], "optB88-vdW": [0.79, 0.79, 8.1, 9.6, 10.6], "RPBE": [-0.15, 0.0, 13.0, 13.1, 13.1], "log10_prefactor": 16.5}, {"step": "H* + O* → OH*", "times": "3", "rev-vdW-DF2": [0.59, 1.33, -0.3, 2.1, 3.8], "r²SCAN+rVV10": [0.61, 1.43, -1.4, 1.2, 3.0], "optB88-vdW": [0.55, 1.32, -0.2, 2.1, 3.8], "RPBE": [0.6, 1.34, -0.4, 2.0, 3.7], "bonds_at_the_saddle": "O–H 1.35 Å", "log10_prefactor": 13.8}, {"step": "2 OH* → H2O* + O*", "times": "3/2", "rev-vdW-DF2": [0.23, 0.61, 6.4, 7.5, 8.3], "r²SCAN+rVV10": [0.36, 0.72, 5.2, 6.5, 7.4], "optB88-vdW": [0.21, 0.56, 6.9, 7.9, 8.6], "RPBE": [-0.07, 0.46, 8.0, 8.8, 9.4], "bonds_at_the_saddle": "O–H 1.05 Å, H–O 1.48 Å", "log10_prefactor": 12.8}, {"step": "H2O* → H2O(g)", "times": "3/2", "rev-vdW-DF2": [0.65, 0.65, 8.6, 9.6, 10.3], "r²SCAN+rVV10": [0.78, 0.78, 7.3, 8.5, 9.4], "optB88-vdW": [0.66, 0.66, 8.5, 9.6, 10.2], "RPBE": [0.26, 0.26, 12.8, 13.1, 13.1], "log10_prefactor": 15.4}]}]}, "competing_reactions": {"fastest_steps_of_each_reactant_and_ligand": {"Ru(PhEt)(chd)*": [{"step": "Ru(PhEt)(chd)* → Ru(cyclo[CH2CHCHCHCHCH])(PhEt)* + H*", "values": "as above"}, {"step": "Ru(PhEt)(chd)* → Ru(cyclo[C(CHCH3)CHCHCHCHCH])(chd)* + H*", "rev-vdW-DF2": [-3.48, 0.44, 10.0, 10.6, 11.0], "r²SCAN+rVV10": [-3.83, 0.34, 11.1, 11.5, 11.7], "optB88-vdW": [-3.29, 0.6, 8.4, 9.2, 9.8], "RPBE": [-2.03, 0.86, 5.6, 6.9, 7.9], "bonds_at_the_saddle": "C–H 1.45 Å", "log10_prefactor": 14.5}, {"step": "Ru(PhEt)(chd)* → Ru(chd)* + PhEt*", "note": "Its top isn't a converged saddle, but is held where a learned potential's was.", "rev-vdW-DF2": [-3.18, 0.84, 5.0, 6.4, 7.4], "r²SCAN+rVV10": [-3.48, 0.85, 4.9, 6.3, 7.3], "optB88-vdW": [-3.05, 0.8, 5.4, 6.8, 7.7], "RPBE": [-2.04, 1.13, 1.9, 3.8, 5.2], "log10_prefactor": 13.8}, {"step": "Ru(PhEt)(chd)* → Ru(PhEt)(chd)(g)", "rev-vdW-DF2": [2.16, 2.16, -4.6, -0.6, 2.1], "r²SCAN+rVV10": [2.58, 2.58, -9.0, -4.3, -1.0], "optB88-vdW": [2.11, 2.11, -4.0, -0.2, 2.5], "RPBE": [0.05, 0.05, 13.0, 13.1, 13.1], "log10_prefactor": 18.4}], "PhEt*": [{"step": "PhEt* → cyclo[C(CHCH3)CHCHCHCHCH]* + H*", "values": "as above"}, {"step": "PhEt* + O* → cyclo[C(CHCH3)CHCHCHCHCH]* + OH*", "rev-vdW-DF2": [-0.04, 1.3, 0.7, 2.9, 4.5], "r²SCAN+rVV10": [-0.09, 1.34, 0.2, 2.5, 4.1], "optB88-vdW": [-0.08, 1.32, 0.4, 2.7, 4.3], "RPBE": [0.09, 1.43, -0.7, 1.7, 3.5], "bonds_at_the_saddle": "C–H 1.48 Å, H–O 1.28 Å", "log10_prefactor": 14.3}, {"step": "PhEt* → PhEt(g)", "rev-vdW-DF2": [2.81, 2.81, -11.5, -6.2, -2.5], "r²SCAN+rVV10": [3.26, 3.26, -16.3, -10.2, -5.9], "optB88-vdW": [2.56, 2.56, -8.8, -4.0, -0.6], "RPBE": [0.59, 0.59, 12.1, 13.1, 13.1], "log10_prefactor": 18.5}], "chd*": [{"step": "chd* → cyclo[CH2CHCHCHCHCH]* + H*", "rev-vdW-DF2": [-0.67, 0.0, 13.0, 13.1, 13.1], "r²SCAN+rVV10": [-0.71, 0.03, 13.0, 13.1, 13.1], "optB88-vdW": [-0.68, 0.0, 13.0, 13.1, 13.1], "RPBE": [-0.65, 0.0, 13.0, 13.1, 13.1], "bonds_at_the_saddle": "C–H 1.39 Å", "log10_prefactor": 13.1}, {"step": "chd* → chd(g)", "rev-vdW-DF2": [2.73, 2.73, -10.9, -5.7, -2.2], "r²SCAN+rVV10": [3.18, 3.18, -15.7, -9.7, -5.5], "optB88-vdW": [2.5, 2.5, -8.4, -3.7, -0.4], "RPBE": [0.89, 0.89, 8.7, 10.4, 11.6], "log10_prefactor": 18.3}]}, "the_precursor_alone": {"about": "One dose and purge of the precursor on the clean face at 400 °C, in rev-vdW-DF2's simulation.", "gases_given_off_less_taken_up_per_nm2": {"H2(g)": 9.4, "Ru(PhEt)(chd)(g)": -1.8, "C6H6(g)": 0.75, "cyclo[C(CHCH2)CHCHCHCHCH](g)": 0.19}, "left_on_each_nm2": {"CCHCHC*": 1.4, "CCHC(C)CHCCHC*": 1.2, "CCHC(C)CHC*": 0.6}, "one_of_its_routes": "Ru(PhEt)(chd)(g) → Ru(s) + C6H6(g) + CCHC(C)CHCCHC* + 9/2 H2(g)", "steps": [{"step": "Ru(PhEt)(chd)(g) → Ru(PhEt)(chd)*", "values": "as above"}, {"step": "Ru(PhEt)(chd)* → Ru(cyclo[CH2CHCHCHCHCH])(PhEt)* + H*", "values": "as above"}, {"step": "Ru(cyclo[CH2CHCHCHCHCH])(PhEt)* → Ru(PhEt)* + cyclo[CH2CHCHCHCHCH]*", "values": "as above"}, {"step": "Ru(PhEt)* → Ru(cyclo[C(CHCH3)CHCHCHCHCH])* + H*", "rev-vdW-DF2": [-0.84, 0.55, 8.3, 9.1, 9.7], "r²SCAN+rVV10": [-1.0, 0.56, 8.3, 9.0, 9.6], "optB88-vdW": [-0.62, 0.64, 7.4, 8.3, 9.0], "RPBE": [-0.03, 0.82, 5.5, 6.8, 7.7], "bonds_at_the_saddle": "C–H 1.55 Å", "log10_prefactor": 13.9}, {"step": "Ru(cyclo[C(CHCH3)CHCHCHCHCH])* → Ru* + cyclo[C(CHCH3)CHCHCHCHCH]*", "rev-vdW-DF2": [-0.2, 0.9, 2.9, 4.3], "r²SCAN+rVV10": [-0.17, 1.2, -0.1, 2.1, 3.7], "optB88-vdW": [-0.23, 1.08, 1.1, 3.1, 4.5], "RPBE": [-0.14, 1.24, -0.6, 1.7, 3.3], "bonds_at_the_saddle": "Ru–C 3.32 Å", "log10_prefactor": 12.6}, {"step": "cyclo[C(CHCH3)CHCHCHCHCH]* → cyclo[C(CHCH2)CHCHCHCHCH]* + H*", "values": "as above"}, {"step": "cyclo[C(CHCH2)CHCHCHCHCH]* → cyclo[C(CHCH)CHCHCHCHCH]* + H*", "values": "as above"}, {"step": "cyclo[C(CHCH)CHCHCHCHCH]* → cyclo[C(CHC)CHCHCHCHCH]* + H*", "values": "as above"}, {"step": "cyclo[C(CHC)CHCHCHCHCH]* → cyclo[C(CHC)CHCCHCHCH]* + H*", "values": "as above"}, {"step": "cyclo[C(CHC)CHCCHCHCH]* → cyclo[C(CHC)CCCHCHCH]* + H*", "values": "as above"}, {"step": "cyclo[C(CHC)CCCHCHCH]* → CCHCHCHC(C)CHC*", "values": "as above"}, {"step": "CCHCHCHC(C)CHC* → CCHC(C)CHCCHC* + H*", "values": "as above"}, {"step": "cyclo[CH2CHCHCHCHCH]* → C6H6* + H*", "values": "as above"}, {"step": "C6H6* → C6H6(g)", "values": "as above"}, {"step": "2 H* → H2*, with no saddle by assumption", "times": "9/2", "values": "as above"}, {"step": "H2* → H2(g)", "times": "9/2", "values": "as above"}, {"step": "Ru* → Ru(s)", "reaction_energy_eV": {"rev-vdW-DF2": -0.82, "r²SCAN+rVV10": -0.86, "optB88-vdW": -0.75, "RPBE": -0.7}}]}, "by_thermodynamics": {"Ru(PhEt)(chd)": {"reaction": "Ru(PhEt)(chd)(g) → Ru(s) + 19/2 C(s) + 9/2 CH4(g)", "electronic energy, and free energy at 200, 300 and 400 °C with each gas at 1 bar, in eV": {"rev-vdW-DF2": [-5.49, -7.85, -8.28, -8.7], "r²SCAN+rVV10": [-5.65, -8.01, -8.45, -8.86], "optB88-vdW": [-5.65, -8.01, -8.45, -8.86], "RPBE": [-4.7, -7.06, -7.49, -7.91]}}, "O3": {"reaction": "3/2 Ru(s) + O3(g) → 3/2 RuO2(s)", "electronic energy, and free energy at 200, 300 and 400 °C with each gas at 1 bar, in eV": {"rev-vdW-DF2": [-6.59, -5.51, -5.3, -5.09], "r²SCAN+rVV10": [-7.4, -6.32, -6.11, -5.9], "optB88-vdW": [-7.05, -5.96, -5.75, -5.54], "RPBE": [-5.23, -4.15, -3.94, -3.73]}}}, "decomposition_in_the_gas": {"method": "Single points in Gaussian bases in our DFT code, on PBE0-D3(BJ) structures, for the single steps that a search with the learned potential OrbMol-v2 found likeliest. Saddles have transition-state theory's rates, and bonds that break without one a ceiling, from rejoining at every collision. The rates are for 10 Pa of the vapour in 100 Pa of N2, and are forward ones alone, so less is lost where the products rejoin. Surfaces, chains and routes of several steps aren't counted, and can be far faster. Against 5 measured rates of silanes' and aluminium alkyls' eliminations at high pressure, the rates were off by a mean factor of 18.1 in ωB97M-V, 19.8 in PBE0-D3(BJ) and 86.0 in r²SCAN-D4. As free-energy barriers, in ωB97M-V, 8 differences between them of over 0.2 eV (0.68 on average) were 29% off, and 100% had the right sign. So ωB97M-V missed our pass mark (tenfold, with differences under 50% off and 85% right in sign). No transition metal's rate was checked, nor the slowing at low pressure. These rates aren't in the simulation.", "Ru(PhEt)(chd)": {"fastest_at_400_°C": "Ru(PhEt)(chd) → Ru(chd) + PhEt", "doubts": ["A cyclic diene can pass its hydrogens to the metal and on to another ligand, or lose them as H2, in several steps, which the total lacks.", "Some of these results are doubtful; see the notes after them."], "log10 of a ceiling on the calculated channels' forward rate per second at 200, 300 and 400 °C": {"ωB97M-V": [-13.6, -7.7, -3.6], "PBE0-D3(BJ)": [-13.3, -7.5, -3.4], "r²SCAN-D4": [-14.1, -8.2, -4.0], "ωB97M(2)": [-19.7, -12.7, -7.9], "CCSD(T)": [-17.2, -10.7, -6.1]}, "notes_on_the_results": {"doubts": ["ωB97M-V's energy of Ru(PhEt)(chd) → Ru(chd) + PhEt is 33 kJ/mol below CCSD(T)'s 346 (both electronic), so the main value is unsure.", "The energy of Ru(PhEt)(chd) → Ru(chd) + PhEt by ωB97M(2) lies 50 kJ/mol outside the other functionals' 311 to 319 (all electronic). Either side may be wrong."]}}, "O3": {"fastest_at_400_°C": "O3 → O2 + O", "log10 of a ceiling on the calculated channels' forward rate per second at 200, 300 and 400 °C": {"ωB97M-V": [0.5, 1.8, 2.7], "PBE0-D3(BJ)": [0.5, 1.8, 2.7], "r²SCAN-D4": [-1.4, 0.2, 1.4], "ωB97M(2)": [0.3, 1.6, 2.5], "CCSD(T)": [-1.6, 0.1, 1.3]}}}}, "simulated_growth": {"about": "Simulated every 25 °C. Growth is the metal's atoms a nm² in the last cycle, and counts from 0.15. It's unlimited, as in chemical vapour deposition, if it's over 30 or if a dose of the precursor by itself still deposits over a quarter as much after 200 to 1,900 s of it, on the shared steps, which lack any traps or routes that this cycle's add. That deposit may then still be changing, by tenfold or more. What one reactant deposits otherwise is named at about that share, and etching is a net loss of the metal. Such rates assume an endless supply of gas. Self-limited growth needn't be saturated, since the cycle may clear the residues that stop a reactant by itself. A window is where growth is self-limited, the metal's share of the deposit is within 9 at.% of the film's, the precursor doesn't go on depositing with its residues, and no foreign solid is named. One is named only if it's favoured at the end of every dose (in unlimited growth, of the precursor's), among the elements and the incomplete set of compounds, nearly all binary, that were calculated. The face also has to hold over one atom a nm² of each of its foreign elements, even if only in whole ligands, so a solid may be favoured within a window too. Of several, the one that gains most for each of its atoms is named, though another may be more stable. Wherever growth passed those tests as self-limited, up to five cycles were also run with the precursor's dose 100 times as long, and likewise with that of any co-reactant with Al or Zn. The precursor's part of a deposit is its metal, and that co-reactant's is all the rest. Unless that part was then under 4.5 atoms a nm², or under 7.5 times the usual growth, whole runs followed with the dose 10 and 100 times as long, and one that swings gives its mean. A rise from one length to the next is steep if each usual dose's length adds over 0.15 atoms a nm², and over a quarter of the usual growth. Growth doesn't count as self-limited where that part passes 45 atoms a nm² (80 for the precursor on a metal, with a co-reactant of Si or B, or with one of Al or Zn where the precursor alone deposits under 0.15) with or after a steep rise, even if it then levels off. Where the hundredfold dose gave under 45, but over 13.5 and over 22.5 times the usual growth, a dose 1,000 times as long was run too, which counts only if its own rise is steep. All those runs start from the clean face, which a longer dose can poison sooner, so a rise can be missed. The amounts are given up to 400 °C, and not for the further runs. All four functionals put every checked deposition from a halide, a carbonyl or RuO4 too far uphill, by about half of its enthalpy's mean size, so a lack of growth, or etching, may be false even where they agree.", "doubt": "At 375 °C in optB88-vdW the deposit rises in step with the precursor's dose, though the precursor alone deposits almost nothing. That run has only the shared steps, and may crowd the precursor's own O, N or Si differently, so either result may be false. The precursor's carbon has no sink in the model's main runs, so any that stays shuts the face, and limits the growth by assumption. A lack of deposition by the precursor alone, or a window's upper end, is therefore no sign that it's stable. In the other limit, if its carbon can also become graphite with no barrier, which may be too easy, the precursor alone first goes on depositing at 350 °C in rev-vdW-DF2. Only bare C atoms and chains become graphite, so any other fragments can jam the face, and delay that by over 100 K. RuO3 leaves as fast as its vapour pressure in the model allows at 650 °C in r²SCAN+rVV10. That rate is an upper bound, and the pressure can be several powers of ten off, so any etching, onset or end of growth there is unsure. Growth counts as self-limited at 425 to 500 °C in optB88-vdW, but may not be saturated, since at up to 100 K less the deposit rises steeply with a longer dose. Up to 400 °C the film is etched as RuO4 in only some functionals (325 to 400 °C in RPBE), so that may be their error. Near or below the simulated amounts of O*, DFT's layers rebuild the face or react, so their saturation is unsure, and a real face may go on reacting. Whether rev-vdW-DF2 has a window rests on which adsorbates are assumed to crowd each other.", "rev-vdW-DF2": {"°C": [100, 150, 200, 250, 350, 400], "Ru in a cycle": [0, 0], "Ru from the precursor alone, with no sink for its carbon": [0, 0, 0, 0, 0, 0.019], "Ru from the precursor alone, if its residues can form solids, and its carbon graphite, with no barrier": [0, 0, 0.0091], "atoms a nm² in a cycle with longer doses of Ru(PhEt)(chd)": {"375 °C": {"times as long": [1, 10, 100], "Ru": [3.0, 9.3, 24]}}, "C left in broken ligands by its first dose": [17], "at_175_°C_where_the_cycles_give_no_growth": {"most_limiting_step": "Ru(PhEt)* → Ru(cyclo[C(CHCH3)CHCHCHCHCH])* + H*, in the dose and purge of Ru(PhEt)(chd). Its barrier on the bare face is 0.55 eV. Made ten times faster both ways, it raises the growth a few cycles later from 3.4e-06 to 3.2e-05, the most of 20 tried that pile up no residue. Over the last 20 of 200 more cycles the mean growth is 2.6e-05 with that haste, and 3.4e-06 without."}}, "r²SCAN+rVV10": {"outcomes": {"50 to 200 °C": "no growth of Ru, with solid RuO2 favoured", "225 to 650 °C": "self-limited growth"}, "°C": [100, 150, 200, 250, 350, 400], "Ru in a cycle": [0, 0, 0], "Ru from the precursor alone, with no sink for its carbon": [0.0054, 0, 0, 0, 0, 0, 0], "Ru from the precursor alone, if its residues can form solids, and its carbon graphite, with no barrier": [0.0054, 0, 0, 0, 0.013, 0.024], "at_200_°C_where_the_cycles_give_no_growth": {"most_limiting_step": "Ru(PhEt)* → Ru(cyclo[C(CHCH3)CHCHCHCHCH])* + H*, in the dose and purge of Ru(PhEt)(chd). Its barrier on the bare face is 0.56 eV. Made ten times faster both ways, it raises the growth a few cycles later from 9.9e-06 to 8.4e-05, the most of 31 tried that pile up no residue. Over the last 20 of 200 more cycles the mean growth is 6.6e-05 with that haste, and 9.9e-06 without."}}, "optB88-vdW": {"°C": [100, 150, 200, 250, 350, 400], "Ru in a cycle": [0, 0], "Ru from the precursor alone, with no sink for its carbon": [0.012, 0, 0, 0, 0, 0, 0.022], "Ru from the precursor alone, if its residues can form solids, and its carbon graphite, with no barrier": [0.012, 0, 0], "atoms a nm² in a cycle with longer doses of Ru(PhEt)(chd)": {"325 °C": {"times as long": [1, 10, 100], "Ru": [3.9, 9.4, 32]}, "350 °C": {"times as long": [1, 10, 100], "Ru": [12, 51]}, "375 °C": {"times as long": [1, 10, 100], "Ru": [13, 89]}, "400 °C": {"times as long": [1, 10, 100], "Ru": [55]}}, "earlier_cycles_that_did_grow_where_the_last_doesn't,_if_ten_or_more": {"175 °C": 18}, "C left in broken ligands by its first dose": [18], "at_175_°C_where_the_cycles_give_no_growth": {"most_limiting_step": "Ru(PhEt)* → Ru(cyclo[C(CHCH3)CHCHCHCHCH])* + H*, in the dose and purge of Ru(PhEt)(chd). Its barrier on the bare face is 0.64 eV. Made ten times faster both ways, it raises the growth a few cycles later from 3.6e-05 to 0.00028, the most of 17 tried that pile up no residue. Over the last 20 of 200 more cycles the mean growth is 0.00028 with that haste, and 3.6e-05 without."}}, "RPBE": {"outcomes": {"50 to 250 °C": "no growth of Ru, with solid RuO2 favoured", "300 to 650 °C": "etching"}, "°C": [100, 150, 200, 250, 350, 400], "Ru in a cycle": [0, 0, 0.0051], "Ru from the precursor alone, with no sink for its carbon": [0, 0.0083, 0, 0.0066, 0.0095, 0.014, 0.018], "Ru from the precursor alone, if its residues can form solids, and its carbon graphite, with no barrier": [0, 0.0083, 0, 0.0066, 0.0095, 0.014, 0.018], "at_275_°C_where_the_cycles_give_no_growth": {"left_on_each_nm2": {"O*": 9.4}}}}, "one_simulated_cycle": {"about": "Only the largest amounts are given.", "doses": [{"dose": "Ru(PhEt)(chd)", "gases_given_off_less_taken_up": {"H2(g)": 9.3, "H2O(g)": 2.4, "C6H6(g)": 1.8, "PhEt(g)": 0.98, "CO(g)": 0.29}, "left_after_its_purge": {"O*": 7.5, "CCHC(C)CHCCHC*": 1.4, "CCHCHCCHC*": 0.99, "CCHCHCC*": 0.19, "CCHCHC*": 0.14}}, {"dose": "O3", "gases_given_off_less_taken_up": {"O2(g)": 24000000, "O3(g)": -16000000, "H2O(g)": 4.1, "H2(g)": 0.046}, "left_after_its_purge": {"O*": 13}}]}, "simulated_window_up_to_400_°C": {"rev-vdW-DF2": "200 to 400 °C", "r²SCAN+rVV10": "225 to 400 °C", "optB88-vdW": "200 to 350 °C", "RPBE": "none", "agreement": "The functionals disagree on whether there is one.", "rev-vdW-DF2, if every adsorbate crowds every other": "none", "what the precursor's own deposition leaves of each window if its carbon can also become graphite with no barrier": {"rev-vdW-DF2": "200 to 350 °C", "r²SCAN+rVV10": "225 to 400 °C", "optB88-vdW": "200 to 350 °C"}, "caveat": "Within rev-vdW-DF2's window, a long dose of the precursor by itself favours solid C. It might go on decomposing on that solid, which the model can't show, so a real window may end far lower.", "solids_within_a_cycle": "The model keeps such atoms on top, for another dose to remove, so a real film may be less pure, or that solid."}}